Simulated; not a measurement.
{"formula": "MgBeSi2As4", "space_group": "I-4", "property": "dielectric response", "method": {"name": "r²SCAN perturbation theory, at 0 K", "program": "dft", "known_error": "In our tests against measurements, in r²SCAN, electronic permittivities of main-group and closed-shell compounds were typically 4% too high (65 crystals), and static ones under 20 were 4% off (85, mostly measured at room temperature)."}, "notes": ["In our tests on crystals that have gaps under 1.5 eV and no Pb or Bi, the electronic permittivity was up to 40% off.", "The indices and the reflectance, at normal incidence, hold well below the gap and above the vibrations, and the polarisability is by Clausius and Mossotti's relation. A single permittivity is a mean over directions, and the single index and the reflectance follow from the mean electronic permittivity. The principal indices are listed lowest first, and the birefringence is their spread.", "Tensors have x along a and y in the plane of a and b, and a Born tensor is that of the atom at its site's listed position, with a row for each direction of the field. An element's sites are numbered in the structure's order.", "The listed frequencies are harmonic, at Γ and transverse, with each degenerate set given once. Stability away from Γ wasn't calculated.", "The static permittivity is for a cell that keeps its shape, so it leaves out any part from a piezoelectric strain.", "The remaining notes are on the crystal's structure and ground state.", "The gap in r²SCAN is typically 20 to 30% too narrow, by our tests."], "caution": "Some of these results are doubtful; see the notes after them.", "values": {"static_permittivity": 11.1, "electronic_permittivity": 9.4, "ionic_permittivity": 1.65, "refractive_index": 3.07, "principal_refractive_indices": [3.044, 3.044, 3.111], "birefringence": 0.068, "reflectance_below_the_gap": 0.258, "electronic_polarisability_Å3_per_formula_unit": 29.8, "static_permittivity_tensor": [[11.0, 0, 0], [0, 11.0, 0], [0, 0, 11.2]], "electronic_permittivity_tensor": [[9.26, 0, 0], [0, 9.26, 0], [0, 0, 9.68]], "born_charges_e": [{"site": "Mg", "mean": 1.75, "tensor": [[1.75, -0.22, 0], [0.22, 1.75, 0], [0, 0, 1.75]]}, {"site": "Be", "mean": 1.48, "tensor": [[1.71, 0.2, 0], [-0.2, 1.71, 0], [0, 0, 1.02]]}, {"site": "Si1", "mean": 1.87, "tensor": [[1.57, 0.38, 0], [-0.38, 1.57, 0], [0, 0, 2.47]]}, {"site": "Si2", "mean": 2.04, "tensor": [[2.16, -0.41, 0], [0.41, 2.16, 0], [0, 0, 1.79]]}, {"site": "As", "mean": -1.79, "tensor": [[-1.88, 0.24, -0.04], [0.22, -1.72, 0.02], [-0.19, -0.08, -1.76]]}], "infrared_active_frequencies_cm-1": [100, 136, 149, 160, 320, 330, 345, 367, 391, 399, 437, 476], "permittivity_that_each_adds": [0.04, 0.01, 0.01, 0.02, 0.18, 0.2, 0.02, 0.15, 0.24, 0.21, 0.52, 0.06], "other_optical_frequencies_cm-1": [187, 202, 222], "highest_polar_longitudinal_frequency_cm-1": 482}, "structure": {"cell": {"a": 5.576, "c": 10.884}, "sites": [["Mg", "2a", 0, 0, 0], ["Be", "2c", 0, 0.5, 0.25], ["Si", "2b", 0, 0, 0.5], ["Si", "2d", 0, 0.5, 0.75], ["As", "8g", 0.2299, 0.2408, 0.3665]], "relaxed_in": "r²SCAN", "starting_structure": "a calculated one from the Open Quantum Materials Database"}, "ground_state": {"method": "r²SCAN", "program": "dft", "energy_above_hull_meV_per_atom": 47, "magnetic_order": "none"}, "notes_on_the_results": {"notes": ["The k-mesh may be coarse for the vibrations. It wasn't refined further, since a small error in their forces would change the static permittivity by under 4%.", "The least direct gap is only 1.48 eV in r²SCAN, whose gaps are usually too narrow, so the electronic permittivity and the figures that follow from it may be too large. In our tests r²SCAN's ε∞ was 7% above measurement in GaAs, but 29% in Cu₂O, whose band edge has d states.", "Of the 1.65 that the ions add to the mean permittivity, 0.52 comes from the vibration at 437 cm⁻¹ (kinetic energy 88% Be), 0.24 from that at 391 cm⁻¹ (79% Si and 17% As) and 0.21 from that at 399 cm⁻¹ (79% Si and 16% As). The lowest vibration that adds 0.1 or more is at 320 cm⁻¹ (79% Mg and 19% As), and adds 0.18. The polar vibrations' mean frequency, weighted by what each adds and taken over inverse squares, is 372 cm⁻¹. That leaves out those under 160 cm⁻¹, which together add only 0.06.", "The lowest optical vibration's kinetic energy is 80% As and 12% Mg, and the highest one's 79% Be and 16% Si."]}, "run_times": {"this_property": ["r²SCAN DFPT Γ-point phonons, permittivity and Born charges with their ground state (8 atoms, 128 k-points, further k-points of its own for the field's response): 50 s on 16 vCPUs (AMD EPYC)."]}}